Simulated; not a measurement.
{"formula": "AgP2O6", "space_group": "Cmcm", "property": "effective masses", "method": {"name": "r²SCAN without spin–orbit coupling or phonons, as the bare bands' conductivity masses, averaged over each edge's carriers at 300 K", "program": "The DFT code and BoltzTraP2 26.3.1", "known_error": "We have no test on magnets or on bands as narrow as its electrons', whose masses depend strongly on the functional, and whose real carriers often hop as small polarons."}, "notes": ["A carrier's mass is the harmonic mean over directions.", "The distance to the next band is the least at one k-point, among the states within 0.1 eV of the edge.", "The moments are held in their order, which a real crystal may have lost at 300 K. Another order, even of nearly the same energy, can halve or double a heavy mass.", "Values are capped at 50 mₑ. A heavier mass is only rough, and the interpolation's noise can make it far too light.", "The remaining notes are on the crystal's structure and ground state.", "r²SCAN can choose the wrong magnetic order, or give one to a crystal that really has none."], "caution": "Some of these results are doubtful; see the notes after them.", "values": {"electron_mass_mₑ": 3.3, "electron_masses_by_direction_mₑ": {"along a": 1.6, "along b": 3.6, "along c": "over 50"}, "electron_density_of_states_mass_mₑ": 14, "effective_density_of_conduction_states_at_300_K_per_cm3": 1.3e+21, "distance_to_the_next_conduction_band_of_its_spin_eV": 0.0, "hole_mass_mₑ": 2.0, "hole_masses_by_direction_mₑ": {"along b": 0.9, "along a": 2.5, "along c": "over 50"}, "hole_density_of_states_mass_mₑ": 13, "effective_density_of_valence_states_at_300_K_per_cm3": 1.1e+21, "distance_to_the_next_valence_band_of_its_spin_eV": 0.0}, "structure": {"cell": {"a": 10.102, "b": 9.009, "c": 4.985}, "sites": [["Ag", "4c", 0, 0.115, 0.25], ["P", "8g", 0.2176, 0.4134, 0.25], ["O", "8e", 0.3452, 0, 0], ["O", "8g", 0.1346, 0.9259, 0.25], ["O", "8g", 0.1655, 0.2589, 0.25]], "relaxed_in": "r²SCAN", "starting_structure": "a calculated one from the Open Quantum Materials Database"}, "ground_state": {"method": "r²SCAN", "program": "dft", "energy_above_hull_meV_per_atom": 0, "magnetic_order": "antiferromagnetic"}, "notes_on_the_results": {"notes": ["Electrons: 1.59 mₑ along a, 3.60 along b and 870 along c, with a harmonic mean of 3.30. Their density-of-states mass, with all bands and valleys, is 13.7 mₑ. Two bands of one spin meet at the edge.", "Holes: 0.90 mₑ along b, 2.45 along a and 110 along c, with a harmonic mean of 1.97. Their density-of-states mass, with all bands and valleys, is 12.5 mₑ. Two bands of one spin meet at the edge.", "The gap of these bands, 0.93 eV, is well under HSE06's, 2.42, so their edges may be other states than the real ones, or have other shapes.", "The magnetic cell is twice as large as the crystal's primitive cell. That folds the bands, so the next band can be the same one, brought from another wavevector.", "The remaining notes are on the crystal's structure and ground state.", "The crystal's relaxation began in space group C2/c with 18 atoms in the primitive cell, and ended within 0.03 Å of the higher symmetry of space group Cmcm.", "Without a U, the gap in r²SCAN of a compound with moments on an open d shell can be several times too narrow."]}, "run_times": {"this_property": ["r²SCAN single point with band energies, 7 runs (36 atoms, 90 k-points, spin-polarised): from 22 s (bands at 2 k-points) to 2.4 min (bands at 262 k-points) on 16 vCPUs (AMD EPYC), summing to 9.2 min.", "BoltzTraP2, band interpolation and Boltzmann transport (36 atoms, 8 bands, 785 irreducible k-points): 21 s on 4 vCPUs (AMD EPYC).", "Together these used 2.5 vCPU-hours."]}}